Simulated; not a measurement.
{"formula": "PdZn4", "space_group": "Cmmm", "property": "electric field gradients and quadrupole couplings", "method": {"name": "r²SCAN", "program": "our DFT code", "known_error": "In our tests on 74 crystals, 83 quadrupole couplings of various elements lay typically 10% from the measured ones, and within 25% four times in five, though small ones can be far off."}, "notes": ["The gradients are for atoms at rest. Vzz is the tensor's principal value of largest size. A coupling is the size of eQVzz/h, for the isotope's tabulated quadrupole moment Q (Stone, IAEA, INDC(NDS)-0833, 2021). A site's number counts its element's sites in the structure's order.", "The gradient at Pd is what is left of large parts that cancel. In our repeats of gradients over 0.3 × 10²¹ V/m² that passed our other checks, our DFT code's and VASP's sizes differed by over a quarter at 3 of 36 sites of Pd and 12 of 55 of Pt."], "caution": "Some of these results are doubtful; see the notes after them.", "values": {"sites": {"Pd": {"Vzz_1e21_V_per_m2": -5.74, "asymmetry": 0.4, "isotope": "105Pd", "quadrupole_coupling_size_MHz": 91.5, "highest_NQR_line_MHz": 26.7}, "Zn1": {"Vzz_1e21_V_per_m2": 4.01, "asymmetry": 0.39, "Vzz_axis": "along c (towards a neighbouring Zn)", "isotope": "67Zn", "quadrupole_coupling_size_MHz": 11.8, "highest_NQR_line_MHz": 3.45}, "Zn2": {"Vzz_1e21_V_per_m2": -2.25, "asymmetry": 0.59, "Vzz_axis": "along a", "isotope": "67Zn", "quadrupole_coupling_size_MHz": 6.65, "highest_NQR_line_MHz": 1.88}}}, "structure": {"cell": {"a": 3.966, "b": 13.104, "c": 2.739}, "sites": [["Pd", "2a", 0, 0, 0], ["Zn", "4i", 0, 0.1943, 0], ["Zn", "4j", 0, 0.398, 0.5]], "relaxed_in": "r²SCAN", "starting_structure": "a calculated one from the Alexandria database"}, "ground_state": {"method": "r²SCAN", "program": "our DFT code", "energy_above_hull_meV_per_atom": 105, "magnetic_order": "none"}, "notes_on_the_results": {"notes": ["At Pd, a coarser mesh of k-points may change the gradient by up to a quarter, or by 0.04 × 10²¹ V/m² where it is small."]}, "run_times": {"this_property": ["Our DFT code, r²SCAN single point with electric field gradients (5 atoms, 5,586 k-points): 27 s on 16 vCPUs (Intel Xeon).", "Our DFT code, r²SCAN single point with electric field gradients (5 atoms, 2,592 k-points): 24 s on 4 vCPUs (Intel Xeon).", "Together these used 8.8 vCPU-minutes."]}}